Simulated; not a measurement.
{"formula": "BaRh3BAs", "space_group": "Cmcm", "property": "orbital make-up of the electronic states", "method": {"name": "r²SCAN, with Löwdin's projections of the states", "program": "our DFT code", "known_error": "In our tests on 61 crystals, our DFT code and VASP agreed within 0.05 eV on a centre and 1 point on a share nine times in ten, but another choice of orbitals often changes a share by 10 to 60% of itself, and typically moves a centre by 0.1 eV, or by 0.3 for an early metal's d and 0.7 for a metal's p."}, "notes": ["Our DFT code projects the states on free atoms' orbitals, made orthogonal by Löwdin's method, and our own script averages over energy, so counts and shares are approximate.", "A shell's centre is the mean energy of the middle 80% of its filled states, over all its element's atoms, and its marks are the means around their 10% and 90% points. Its count includes its share of the bonds, so a formally empty shell has one too.", "Energies are from the Fermi level, and states are counted down to −12 eV, or −17 for Ba 5p, B 2p, As 4s and As 4p. A shell may have gaps between its marks, so its centre is a mean and needn't be a level. Weight in a distant band can pull a mark far out, and the centre too.", "Densities of states are of both spins, and are converged to about 5%, except beside narrow peaks and in dips. Those at the Fermi level are averaged over about 0.1 eV, so beside a steep edge they take in its tail.", "The rest of the states lies in shells that aren't named, such as most elements' outer s, or in no orbital, as between the atoms. Most metals' empty p shells aren't projected on, so their neighbours' counts and shares take in part of that weight.", "The empty d shell of Ba is projected on for the shares, and not for the counts.", "The d shell of Ba is wide enough to take in part of the neighbours' states, so its weight at the Fermi level can be too high.", "These states are calculated without spin–orbit coupling, which would split Ba 5p."], "structure": {"cell": {"a": 5.848, "b": 12.547, "c": 5.83}, "sites": [["Ba", "4c", 0, 0.2491, 0.25], ["Rh", "4c", 0, 0.6995, 0.25], ["Rh", "8e", 0.2572, 0, 0], ["B", "4c", 0, 0.538, 0.25], ["As", "4c", 0, 0.8941, 0.25]], "relaxed_in": "r²SCAN", "starting_structure": "a calculated one from the Alexandria database"}, "values": {"filled_shells": {"Ba 5p": {"electrons_per_atom": 5.9, "centre_eV": -13.04, "lower_mark_eV": -13.6, "upper_mark_eV": -11.5}, "Rh 4d": {"electrons_per_atom": 8.4, "centre_eV": -2.66, "lower_mark_eV": -5.3, "upper_mark_eV": -1.0}, "B 2p": {"electrons_per_atom": 2.3, "centre_eV": -4.39, "lower_mark_eV": -5.9, "upper_mark_eV": -1.7}, "As 4s": {"electrons_per_atom": 1.6, "centre_eV": -12.03, "lower_mark_eV": -13.5, "upper_mark_eV": -8.0}, "As 4p": {"electrons_per_atom": 3.6, "centre_eV": -4.38, "lower_mark_eV": -6.0, "upper_mark_eV": -1.7}}, "states_at_the_fermi_level_per_eV_per_atom": 0.26, "mean_states_per_eV_per_atom_in_ranges_from_the_fermi_level": {"−1.5 to 0 eV": 0.8, "−0.3 to 0 eV": 0.25, "0 to 0.3 eV": 0.32, "0 to 1.5 eV": 0.44}, "shares_at_the_fermi_level_percent": {"Rh 4d": 47, "As 4p": 21, "Ba 5d": 10, "B 2p": 7, "As 4s": 1, "the rest": 14}, "states_at_the_fermi_level_per_eV_per_atom_of_its_element": {"Ba 5d": 0.16, "Rh 4d": 0.25, "B 2p": 0.11, "As 4s": 0.008, "As 4p": 0.33}}, "ground_state": {"method": "r²SCAN", "program": "our DFT code", "energy_above_hull_meV_per_atom": 82, "magnetic_order": "none"}, "notes_on_the_results": {"notes": ["Within 1.5 eV of the Fermi level the density of states, per eV and atom and averaged over about 0.1 eV, is highest (1.54) at −1.05 eV. It stays above half of that from −2.98 to −0.78 eV, which reaches beyond those 1.5 eV. Within 1.5 eV of the Fermi level it is lowest (0.23) at −0.10 eV."]}, "run_times": {"this_property": ["Our DFT code, r²SCAN single point with density of states, 2 runs (12 atoms, 294 k-points, 1,859-point k-mesh for the density of states): 60 to 68 s each on 16 vCPUs (Intel Xeon).", "Of these, the runs added for the analysis of the shells (methods run: r²SCAN) used 16 vCPU-minutes.", "Of these, the runs added for the analysis of the Fermi level (methods run: r²SCAN) used 18 vCPU-minutes.", "A calculation may also rest on runs that weren't added for it."]}}